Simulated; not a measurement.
{"formula": "GdVO4", "space_group": "I4_1/amd", "property": "the elastic constants, and the bulk, shear and Young's moduli", "method": {"name": "small strains, starting from the crystal as relaxed in r²SCAN+rVV10", "program": "our DFT code", "run_in": "r²SCAN+rVV10", "as_run": ["Our DFT code strained the relaxed crystal, in r²SCAN+rVV10."], "in_general": "The cell is strained slightly along each independent direction, its atoms are relaxed, and the elastic constants are read from the stresses, in the ground state's own method and magnetic order. The moduli are Hill's means for a dense polycrystal at 0 K. They say how a perfect crystal gives at first, and nothing of when it yields or breaks. Our DFT code, VASP or ABINIT gives the forces and stresses, and our own scripts fit the constants to them. Outside our DFT code they also relax the atoms, and they correct VASP's stress for its cutoff."}, "notes": ["Our DFT code strained the relaxed crystal, in r²SCAN+rVV10."], "caution": "Some of these results are doubtful; see the notes after them.", "values": {"bulk_modulus_in_GPa": 139, "shear_modulus_in_GPa": 49, "Young's_modulus_in_GPa": 131}, "structure": {"origin_choice": 2, "cell": {"a": 7.186, "c": 6.33}, "sites": [["Gd", "4a", 0, 0.75, 0.125], ["V", "4b", 0, 0.25, 0.375], ["O", "16h", 0, 0.0671, 0.2031]], "relaxed_in": "r²SCAN+rVV10", "starting_structure": "a measured one from the Crystallography Open Database"}, "notes_on_the_results": {"notes": ["Elastic constants in GPa (atoms relaxed under strains of about 1%, x along a and y in the plane of a and b): C₁₁ = 253, C₁₂ = 48.4, C₁₃ = 87.7, C₃₃ = 319, C₄₄ = 46.1, C₆₆ = 13.3.", "A polycrystal, by Hill's mean: bulk modulus 139 GPa, shear modulus 48.6 GPa, Young's modulus 131 GPa, Poisson's ratio 0.34. The crystal is so anisotropic that the mean is only a rough guide, since Reuss's and Voigt's bounds put the shear modulus between 36.1 and 61.2 GPa."]}, "run_times": {"this_calculation": ["Our DFT code, r²SCAN+rVV10 relaxation in a fixed cell for the elastic constants, 5 runs (12 atoms, 5×5×5 k-mesh, spin-polarised): from 10 s (2 steps) to 29 s (5 steps) on 16 vCPUs, summing to 1.8 min."]}}